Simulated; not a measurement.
{"formula": "K2Ni2(SO4)3", "space_group": "P2_13", "property": "orbital make-up of the electronic states", "method": {"name": "r²SCAN+U (U = 2.4 eV on Ni), with Löwdin's projections of the states", "program": "our DFT code", "known_error": "In our tests on eleven compounds of Cr to Ni, VASP's U, which acts on other orbitals than our DFT code's, gave the d states 1 to 9 points more of the valence edge, in one made the lowest empty state another band's, and moved the d states' centre up by up to 0.4 eV and the anion's p down by up to 0.6 in the five where those were compared, while another choice of orbitals often changes a share by 10 to 60% of itself."}, "notes": ["Our DFT code projects the states on free atoms' orbitals, made orthogonal by Löwdin's method, and our own script averages over energy, so counts and shares are approximate.", "A shell's centre is the mean energy of the middle 80% of its filled states, over all its element's atoms, and its marks are the means around their 10% and 90% points. Its count includes its share of the bonds, so a formally empty shell has one too.", "What a shell has below the lowest energy that is counted, as in the 2s bands of N, O and F, is left out, so its count can be short.", "Energies are from the valence-band top, and states are counted down to −12 eV, or −17 for K 3p. A shell may have gaps between its marks, so its centre is a mean and needn't be a level. Weight in a distant band can pull a mark far out, and the centre too.", "The U lowers the filled states of the shell that it acts on and raises the empty ones, so these figures depend on its size.", "The shares of the highest filled and the lowest empty state are means over any states that are degenerate with them. Those within 0.3 eV can differ, since a flatter band nearby can outweigh that state.", "The rest of the states lies in shells that aren't named, such as most elements' outer s, or in no orbital, as between the atoms. Most metals' empty p shells aren't projected on, so their neighbours' counts and shares take in part of that weight.", "The remaining notes are on the crystal's structure and ground state.", "In our tests on oxides of divalent Mn or Ni, the gap in r²SCAN with a U was mostly too narrow, by up to 1.8 eV.", "r²SCAN+U can choose the wrong magnetic order, or give one to a crystal that really has none."], "caution": "The crystal's structure or ground state is in some doubt; see the notes after the results.", "values": {"filled_shells": {"K 3p": {"electrons_per_atom": 6.0, "centre_eV": -11.29, "lower_mark_eV": -11.4, "upper_mark_eV": -11.2}, "Ni 3d": {"electrons_per_atom": 8.2, "centre_eV": -2.35, "lower_mark_eV": -4.9, "upper_mark_eV": -0.7}, "S 3p": {"electrons_per_atom": 1.2, "centre_eV": -6.25, "lower_mark_eV": -7.3, "upper_mark_eV": -3.1}, "O 2p": {"electrons_per_atom": 5.0, "centre_eV": -3.0, "lower_mark_eV": -7.2, "upper_mark_eV": -0.3}}, "shares_within_0.3_eV_of_the_valence_band_top_percent": {"O 2p": 83, "Ni 3d": 16, "the rest": 1}, "shares_within_0.3_eV_of_the_conduction_band_bottom_percent": {"Ni 3d": 87, "O 2p": 6, "S 3p": 1, "the rest": 5}, "shares_of_the_highest_filled_state_percent": {"O 2p": 84, "Ni 3d": 15, "the rest": 1}, "shares_of_the_lowest_empty_state_percent": {"Ni 3d": 87, "O 2p": 6, "S 3p": 1, "the rest": 6}}, "structure": {"cell": {"a": 9.853}, "sites": [["K", "4a", 0.0499, 0.0499, 0.0499], ["K", "4a", 0.8151, 0.8151, 0.8151], ["Ni", "4a", 0.3358, 0.3358, 0.3358], ["Ni", "4a", 0.5938, 0.5938, 0.5938], ["S", "12b", 0.0207, 0.2175, 0.3774], ["O", "12b", 0.0049, 0.5547, 0.7562], ["O", "12b", -0.0003, 0.0757, 0.3308], ["O", "12b", 0.0357, 0.8101, 0.2256], ["O", "12b", 0.096, 0.8349, 0.7422]], "relaxed_in": "r²SCAN+U (U = 2.4 eV on Ni)", "starting_structure": "a measured one from the Crystallography Open Database"}, "ground_state": {"method": "r²SCAN+U", "program": "our DFT code", "energy_above_hull_meV_per_atom": 0, "magnetic_order": "antiferromagnetic", "kind_of_order_is_decided_in_this_method": false}, "notes_on_the_results": {"notes": ["The highest energy at which K 3p holds most of the states is −11.20 eV, and the next band begins 0.95 eV above that.", "The remaining notes are on the crystal's structure and ground state.", "The magnetic order is undecided, since the lowest states are too close to rank with confidence."]}, "run_times": {"this_property": ["Our DFT code, r²SCAN+U single point with density of states (76 atoms, 3×3×3 k-mesh, 6×6×6 k-mesh for the density of states, spin-polarised): 32 min on 16 vCPUs (AMD EPYC)."]}}